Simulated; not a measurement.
{"material": "Pm-3n V₃Sn(100) on Cmcm ScGe(001)", "family": "joints between two conductors", "design": {"substrate": "ScGe", "film": "V3Sn", "fit": 1}, "method": "One abrupt interface between two stoichiometric slabs in vacuum, at 0 K, with the film strained to the substrate. Indices are on the axes of each space group's standard setting. Each crystal was relaxed beforehand in r²SCAN+rVV10 in VASP. The learned potential PET-MAD ranked its faces and endings, and with D3 chose the arrangement, and but for magnetic metals and some other magnets set the film's thinning and inner displacements and each slab's far face, which DFT holds as they are. r²SCAN+rVV10 in our DFT code (PAW, 480 eV, dipole correction) relaxed up to 6 Å on each side of the interface, and the same atoms of each slab alone, for up to three pairs of endings. The values are those of the pair with the highest work of separation less the cost of its two cuts, which is the potential's less what the bare slabs gain in DFT.", "check_against_measurements": {"summary": "The works were compared with published values for 30 pairs. The 6 pairs of solid elements, whose values rest on estimated surface energies, were 0.27 J/m² off (root mean square), but the 24 of a metal on a carbide, nitride or boride, mostly measured as liquid drops and then raised by 28% (the median by which the solid metals' calculated surface energies exceed their liquids' measured surface tensions), were 1.3 J/m² too high on average, and their differences hardly beat predicting none (1.15 against 1.26 J/m²). The work functions of 41 faces, nearly all of elements, were 0.31 eV off, and 0.11 eV too low on average. Works between other compounds, and the distance, are unchecked. About a fifth of the library was added after this comparison: most of its magnets, ordered alloys and semimetals, every crystal of over 24 atoms, and those with Pr, Nd or a noble gas.", "properties": {"work of separation": {"bar": "missed, with an error in a change of 1.18 J/m², against a bar of 0.45 and 1.44 for predicting no change", "least_change_taken_as_resolved": "1.45 J/m²"}, "contact potential": {"bar": "missed, with an error in a change of 0.41 eV, against a bar of 0.30 and 0.82 for predicting no change", "least_change_taken_as_resolved": "0.45 eV"}}}, "warnings": ["Nothing tests how far the two crystals would react in time, or whether this interface could be grown. Other faces, endings or oxygen contents can give very different values."], "substrate": {"formula": "ScGe", "space_group": "Cmcm", "lattice_lengths_A": [4.009, 10.064, 3.758], "face": "(001)", "cells_in_the_ending": 1, "outer_planes_before_relaxing": "ScGe, ScGe at 1.9 Å", "on_the_relaxed_bare_face": "each element's outermost atom lies at a depth of 0.0 Å for Ge and 0.2 Å for Sc", "bare_work_function_eV": 3.75}, "film": {"formula": "V3Sn", "space_group": "Pm-3n", "lattice_lengths_A": [4.928, 4.928, 4.928], "face": "(100)", "cells_in_the_ending": 1, "outer_planes_before_relaxing": "V, V₂Sn at 1.2 Å, V at 2.5 Å", "on_the_relaxed_bare_face": "each element's outermost atom lies at a depth of 0.0 Å for V and 0.8 Å for Sn", "note": "The lattice lengths are the unstrained crystal's, and the bare levels the strained film's.", "bare_work_function_eV": 3.72}, "fit": "4 cells of V₃Sn(100) on 5 of ScGe(001), with [001] along [010], in 100.9 Å² and 150 atoms; the film is strained by +2.1% and +1.7% in the plane and −1.5% along its normal", "values": {"work_of_separation_J_per_m2": 2.86, "shortest_distance_across_A": 2.41, "contact_potential_eV": -0.03}, "standard_errors": {}, "definitions": {"work_of_separation_J_per_m2": "The energy to part the interface into two relaxed slabs, with the film still strained.", "shortest_distance_across_A": "The shortest distance between an atom of the substrate and one of the film.", "contact_potential_eV": "The film's work function less the substrate's, on the bare faces that join."}, "search": ["the learned potential PET-MAD, with D3's dispersion, relaxed 32 placings of 2 pairs of endings, and has a work of separation of 3.13 J/m² for this one", "ScGe ends, before relaxing and in one cell of its face, in ScGe, ScGe at 1.9 Å", "V₃Sn ends, before relaxing and in one cell of its face, in V, V₂Sn at 1.2 Å, V at 2.5 Å"], "other_endings": ["in the same DFT with V₃Sn ending in V₂Sn, V at 1.2 Å, V₂Sn at 2.5 Å, which ranks 0.79 J/m² behind: contact potential +0.70 eV and work of separation 2.06 J/m², with a bare work function of 4.44 eV for V₃Sn and V–Ge nearest across (its joined cell's furthest atom, of Ge, moved 0.58 Å)"], "bonding": "shortest distance across 2.41 Å (V–Ge, the film's atom first); contacts within 1.17 times their covalent radii and 0.7 Å of both atoms' shortest: V–Ge 14.9 per nm² at 2.41–2.92 Å, V–Sc 12.9 per nm² at 2.53–3.23 Å, Sn–Ge 2.0 per nm² at 2.92–2.94 Å, Sn–Sc 4.0 per nm² at 2.95–3.10 Å", "structure": {"cell_A": [[0.0, 10.064, 0.0], [-10.022, 5.032, 0.0], [0.0, 0.0, 38.4]], "symbols": "Sc Ge Sc Ge Sc Ge Sc Ge Sc Ge Sc Ge Sc Ge Sc Ge Sc Ge Sc Ge Sc Ge Sc Ge Sc Ge Sc Ge Sc Ge Sc Ge Sc Ge Sc Ge Sc Ge Sc Ge Sc Ge Sc Ge Sc Ge Sc Ge Sc Ge Sc Ge Sc Ge Sc Ge Sc Ge Sc Ge Sc Ge Sc Ge Sc Ge Sc Ge Sc Ge V V Sn V V V Sn V V V Sn V V V Sn V V V Sn V V V Sn V V V Sn V V V Sn V V V Sn V V V Sn V V V Sn V V V Sn V V V Sn V V V Sn V V V Sn V V V Sn V V V Sn V V V Sn V V V Sn V V V Sn V", "substrate_atoms": 70, "positions_from_the_learned_potential_A": [[-4.0, 11.47, 7.45], [-4.0, 4.43, 7.28], [-6.01, 3.73, 9.24], [-6.01, 11.01, 9.28], [-4.01, 11.47, 11.18], [-4.01, 4.15, 11.17], [-6.01, 3.66, 13.04], [-6.01, 10.97, 13.04], [-4.02, 11.45, 14.9], [-3.99, 4.12, 14.93], [-6.01, 3.67, 16.83], [-6.02, 11.03, 16.79], [-3.94, 11.54, 18.54], [-3.82, 4.24, 18.9], [-2.0, 6.44, 7.45], [-2.0, 9.46, 7.28], [-4.01, 8.77, 9.24], [-4.01, 5.98, 9.28], [-2.0, 6.44, 11.18], [-2.0, 9.18, 11.17], [-4.01, 8.69, 13.04], [-4.01, 5.93, 13.04], [-2.01, 6.42, 14.88], [-2.03, 9.16, 14.91], [-4.11, 8.7, 16.77], [-3.95, 5.93, 16.78], [-1.93, 6.35, 18.67], [-2.31, 9.35, 18.67], [-10.02, 6.44, 7.45], [-10.02, 9.46, 7.28], [-2.0, 3.73, 9.24], [-2.0, 11.01, 9.28], [-10.02, 6.44, 11.18], [-10.02, 9.18, 11.17], [-2.0, 3.66, 13.04], [-2.0, 10.97, 13.04], [-10.01, 6.42, 14.88], [-9.99, 9.16, 14.92], [-1.95, 3.68, 16.81], [-1.98, 11.02, 16.71], [-0.08, 1.32, 18.67], [-9.72, 9.35, 18.68], [-8.01, 11.47, 7.45], [-8.01, 4.43, 7.28], [-10.02, 13.8, 9.24], [-10.02, 11.01, 9.28], [-8.01, 11.47, 11.18], [-8.02, 4.15, 11.17], [-0.0, 8.69, 13.04], [-10.02, 10.97, 13.04], [-8.01, 11.45, 14.9], [-8.03, 4.12, 14.93], [-0.06, 8.71, 16.81], [-0.03, 5.98, 16.71], [-8.09, 11.54, 18.54], [-8.22, 4.24, 18.9], [-6.01, 6.44, 7.45], [-6.01, 9.46, 7.28], [-8.02, 8.77, 9.24], [-8.02, 5.98, 9.28], [-6.01, 6.44, 11.18], [-6.01, 9.18, 11.17], [-8.02, 8.69, 13.04], [-8.02, 5.93, 13.04], [-6.01, 6.39, 14.93], [-6.01, 9.15, 14.88], [-7.92, 8.7, 16.77], [-8.07, 5.93, 16.78], [-6.01, 6.16, 18.54], [-6.02, 9.55, 18.88], [-2.51, 5.23, 30.64], [-4.55, 5.23, 30.63], [-3.54, 7.75, 31.12], [-1.03, 7.73, 29.64], [-3.53, 6.49, 28.47], [-3.53, 8.97, 28.46], [-1.03, 5.21, 28.4], [-1.02, 7.73, 27.27], [-2.31, 5.21, 26.02], [-4.74, 5.2, 26.02], [-3.52, 7.72, 26.02], [-1.02, 7.67, 24.79], [-3.5, 6.4, 23.62], [-3.52, 8.96, 23.55], [-1.0, 5.15, 23.62], [-0.93, 7.67, 22.34], [-2.34, 5.06, 21.3], [-4.85, 5.17, 21.18], [-3.37, 7.66, 21.06], [-0.53, 8.4, 19.95], [-2.51, 10.27, 30.64], [-4.55, 10.26, 30.63], [-3.54, 2.71, 31.12], [-1.03, 2.7, 29.64], [-3.53, 11.52, 28.47], [-3.53, 3.94, 28.46], [-1.03, 10.24, 28.4], [-1.02, 2.69, 27.27], [-2.31, 10.24, 26.02], [-4.74, 10.24, 26.02], [-3.52, 2.69, 26.02], [-1.02, 2.64, 24.79], [-3.52, 11.4, 23.69], [-3.53, 3.96, 23.62], [-1.05, 10.18, 23.62], [-1.12, 2.64, 22.34], [-2.18, 10.24, 21.12], [-4.79, 10.08, 21.16], [-3.66, 2.52, 21.27], [-1.49, 3.36, 19.95], [-7.52, 10.27, 30.64], [-9.56, 10.26, 30.63], [-8.55, 12.78, 31.12], [-6.04, 12.76, 29.64], [-8.54, 11.52, 28.47], [-8.54, 14.0, 28.46], [-6.04, 10.24, 28.4], [-6.03, 12.76, 27.27], [-7.32, 10.24, 26.02], [-9.75, 10.24, 26.02], [-8.54, 12.76, 26.02], [-6.03, 12.73, 24.81], [-8.55, 11.4, 23.69], [-8.54, 14.02, 23.63], [-6.03, 10.23, 23.6], [-6.03, 12.75, 22.43], [-7.28, 10.07, 21.16], [-9.88, 10.24, 21.13], [-8.39, 12.58, 21.27], [-6.02, 3.3, 19.92], [-7.52, 5.23, 30.64], [-9.56, 5.23, 30.63], [-8.55, 7.75, 31.12], [-6.04, 7.73, 29.64], [-8.54, 6.49, 28.47], [-8.54, 8.97, 28.46], [-6.04, 5.21, 28.4], [-6.03, 7.73, 27.27], [-7.32, 5.21, 26.02], [-9.75, 5.2, 26.02], [-8.54, 7.72, 26.02], [-6.03, 7.71, 24.83], [-8.57, 6.4, 23.63], [-8.54, 8.96, 23.56], [-6.03, 5.18, 23.64], [-6.01, 7.72, 22.44], [-7.21, 5.17, 21.17], [-9.72, 5.05, 21.31], [-8.7, 7.66, 21.08], [-6.04, 7.68, 20.47]], "relaxed_positions_A": [[-4.0, 11.47, 7.45], [-4.0, 4.43, 7.28], [-6.01, 3.73, 9.24], [-6.01, 11.01, 9.28], [-4.01, 11.47, 11.18], [-4.01, 4.15, 11.17], [-6.01, 3.66, 13.04], [-6.01, 10.97, 13.04], [-4.01, 11.44, 14.92], [-3.99, 4.1, 14.97], [-6.01, 3.64, 16.87], [-6.02, 10.99, 16.8], [-3.97, 11.51, 18.59], [-3.81, 4.23, 18.99], [-2.0, 6.44, 7.45], [-2.0, 9.46, 7.28], [-4.01, 8.77, 9.24], [-4.01, 5.98, 9.28], [-2.0, 6.44, 11.18], [-2.0, 9.18, 11.17], [-4.01, 8.69, 13.04], [-4.01, 5.93, 13.04], [-2.01, 6.39, 14.91], [-2.02, 9.14, 14.92], [-4.08, 8.68, 16.76], [-3.95, 5.91, 16.84], [-1.91, 6.33, 18.72], [-2.34, 9.34, 18.74], [-10.02, 6.44, 7.45], [-10.02, 9.46, 7.28], [-2.0, 3.73, 9.24], [-2.0, 11.01, 9.28], [-10.02, 6.44, 11.18], [-10.02, 9.18, 11.17], [-2.0, 3.66, 13.04], [-2.0, 10.97, 13.04], [-10.0, 6.39, 14.91], [-9.99, 9.14, 14.93], [-1.93, 3.65, 16.86], [-1.98, 10.99, 16.75], [-0.09, 1.31, 18.7], [-9.67, 9.32, 18.76], [-8.01, 11.47, 7.45], [-8.01, 4.43, 7.28], [-10.02, 13.8, 9.24], [-10.02, 11.01, 9.28], [-8.01, 11.47, 11.18], [-8.02, 4.15, 11.17], [0.0, 8.69, 13.04], [-10.02, 10.97, 13.04], [-8.02, 11.44, 14.92], [-8.03, 4.1, 14.97], [-0.07, 8.68, 16.86], [-0.02, 5.95, 16.76], [-8.06, 11.52, 18.6], [-8.22, 4.23, 18.98], [-6.01, 6.44, 7.45], [-6.01, 9.46, 7.28], [-8.02, 8.77, 9.24], [-8.02, 5.98, 9.28], [-6.01, 6.44, 11.18], [-6.01, 9.18, 11.17], [-8.02, 8.69, 13.04], [-8.02, 5.93, 13.04], [-6.01, 6.36, 14.96], [-6.01, 9.14, 14.9], [-7.92, 8.68, 16.8], [-8.06, 5.91, 16.84], [-5.99, 6.23, 18.61], [-5.96, 9.43, 18.88], [-2.51, 5.35, 30.73], [-4.55, 5.35, 30.72], [-3.54, 7.87, 31.21], [-1.04, 7.85, 29.74], [-3.54, 6.61, 28.56], [-3.54, 9.09, 28.55], [-1.03, 5.33, 28.49], [-1.03, 7.85, 27.36], [-2.31, 5.33, 26.11], [-4.75, 5.32, 26.11], [-3.53, 7.84, 26.11], [-1.02, 7.75, 24.88], [-3.49, 6.46, 23.74], [-3.53, 9.03, 23.58], [-1.0, 5.22, 23.7], [-0.91, 7.75, 22.43], [-2.36, 5.04, 21.37], [-4.85, 5.18, 21.27], [-3.36, 7.64, 21.13], [-0.57, 8.34, 20.03], [-2.51, 10.39, 30.73], [-4.55, 10.38, 30.72], [-3.54, 2.83, 31.21], [-1.04, 2.82, 29.74], [-3.54, 11.64, 28.56], [-3.54, 4.06, 28.55], [-1.03, 10.36, 28.49], [-1.03, 2.81, 27.36], [-2.31, 10.36, 26.11], [-4.75, 10.36, 26.11], [-3.53, 2.81, 26.11], [-1.02, 2.72, 24.88], [-3.52, 11.46, 23.8], [-3.52, 4.02, 23.64], [-1.04, 10.26, 23.7], [-1.15, 2.73, 22.44], [-2.16, 10.22, 21.16], [-4.75, 10.04, 21.17], [-3.67, 2.49, 21.34], [-1.46, 3.3, 20.02], [-7.52, 10.39, 30.73], [-9.56, 10.38, 30.72], [-8.55, 12.9, 31.21], [-6.05, 12.88, 29.74], [-8.55, 11.64, 28.56], [-8.55, 14.12, 28.55], [-6.05, 10.36, 28.49], [-6.04, 12.88, 27.36], [-7.32, 10.36, 26.11], [-9.76, 10.36, 26.11], [-8.54, 12.88, 26.11], [-6.04, 12.79, 24.91], [-8.54, 11.45, 23.81], [-8.55, 14.09, 23.64], [-6.03, 10.32, 23.65], [-6.03, 12.87, 22.5], [-7.35, 10.01, 21.19], [-9.92, 10.24, 21.17], [-8.39, 12.55, 21.35], [-6.03, 3.31, 19.99], [-7.52, 5.35, 30.73], [-9.56, 5.35, 30.72], [-8.55, 7.87, 31.21], [-6.05, 7.85, 29.74], [-8.55, 6.61, 28.56], [-8.55, 9.09, 28.55], [-6.05, 5.33, 28.49], [-6.04, 7.85, 27.36], [-7.32, 5.33, 26.11], [-9.76, 5.32, 26.11], [-8.54, 7.84, 26.11], [-6.06, 7.78, 24.91], [-8.56, 6.47, 23.75], [-8.53, 9.03, 23.57], [-6.04, 5.24, 23.74], [-5.86, 7.77, 22.56], [-7.21, 5.16, 21.26], [-9.71, 5.04, 21.37], [-8.78, 7.63, 21.15], [-6.13, 7.73, 20.64]], "largest_force_eV_per_A": 0.048}, "run_times": ["structure search with the learned potential PET-MAD and D3 (150 atoms): 361 s on 16 vCPUs (AMD EPYC).", "r²SCAN+rVV10 relaxation of a slab in our DFT code, 5 runs (70 to 150 atoms): 191 to 800 s each on 16 vCPUs (AMD EPYC, Intel Xeon).", "r²SCAN+rVV10 single point of a slab in our DFT code, 2 runs (150 atoms): 241 to 564 s each on 60 vCPUs (AMD EPYC, Intel Xeon).", "r²SCAN+rVV10 single point of a slab in our DFT code, 3 runs (70 to 80 atoms): 157 to 181 s each on 16 vCPUs (AMD EPYC, Intel Xeon)."]}